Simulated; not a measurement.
{"formula": "WFe4Pt", "space_group": "F-43m", "property": "orbital make-up of the electronic states", "method": {"name": "r²SCAN, with Löwdin's projections of the states", "program": "our DFT code", "known_error": "In our tests on 61 crystals, our DFT code and VASP agreed within 0.05 eV on a centre and 1 point on a share nine times in ten, but another choice of orbitals often changes a share by 10 to 60% of itself, and typically moves a centre by 0.1 eV, or by 0.3 for an early metal's d and 0.7 for a metal's p."}, "notes": ["Our DFT code projects the states on free atoms' orbitals, made orthogonal by Löwdin's method, and our own script averages over energy, so counts and shares are approximate.", "A shell's centre is the mean energy of the middle 80% of its filled states, over all its element's atoms, and its marks are the means around their 10% and 90% points. Its count includes its share of the bonds, so a formally empty shell has one too.", "Energies are from the Fermi level, and states are counted down to −12 eV, or −17 for W 5d. A shell may have gaps between its marks, so its centre is a mean and needn't be a level. Weight in a distant band can pull a mark far out, and the centre too.", "Densities of states are of both spins, and are converged to about 5%, except beside narrow peaks and in dips. Those at the Fermi level are averaged over about 0.1 eV, so beside a steep edge they take in its tail.", "The rest of the states lies in shells that aren't named, such as most elements' outer s, or in no orbital, as between the atoms. Most metals' empty p shells aren't projected on, so their neighbours' counts and shares take in part of that weight.", "These states are calculated without spin–orbit coupling, which would split Pt 5d and W 5d.", "The remaining notes are on the crystal's structure and ground state.", "r²SCAN puts the magnetic metals Cr, Fe and Co too low in energy beside many of their compounds, so one that has been made can seem unstable, most of all where that element is among its competing phases.", "The magnetic orders were compared without spin–orbit coupling, which is strong on W, and can change which is lowest.", "r²SCAN can give a metal moments that are too large, or that the real one lacks, and can choose the wrong order."], "values": {"filled_shells": {"W 5d": {"electrons_per_atom": 5.0, "centre_eV": -2.99, "lower_mark_eV": -5.7, "upper_mark_eV": -0.6}, "Fe 3d": {"electrons_per_atom": 6.8, "centre_eV": -2.71, "lower_mark_eV": -5.0, "upper_mark_eV": -0.8}, "Pt 5d": {"electrons_per_atom": 8.9, "centre_eV": -4.02, "lower_mark_eV": -5.8, "upper_mark_eV": -1.4}}, "states_at_the_fermi_level_per_eV_per_atom": 0.7, "mean_states_per_eV_per_atom_in_ranges_from_the_fermi_level": {"−1.5 to 0 eV": 0.96, "−0.3 to 0 eV": 0.69, "0 to 0.3 eV": 0.73, "0 to 1.5 eV": 0.77}, "shares_at_the_fermi_level_percent": {"Fe 3d": 61, "W 5d": 20, "Pt 5d": 7, "the rest": 11}, "states_at_the_fermi_level_per_eV_per_atom_of_its_element": {"W 5d": 0.85, "Fe 3d": 0.63, "Pt 5d": 0.31}}, "structure": {"cell": {"a": 6.724}, "sites": [["W", "4a", 0, 0, 0], ["Fe", "16e", 0.6258, 0.6258, 0.6258], ["Pt", "4c", 0.25, 0.25, 0.25]], "relaxed_in": "r²SCAN", "starting_structure": "a calculated one from the Alexandria database"}, "ground_state": {"method": "r²SCAN", "program": "our DFT code", "energy_above_hull_meV_per_atom": 148, "magnetic_order": "ferrimagnetic"}, "notes_on_the_results": {"notes": ["Within 1.5 eV of the Fermi level the density of states, per eV and atom and averaged over about 0.1 eV, is highest (1.68) at the lower end of that range. Within 1.5 eV of the Fermi level it is lowest (0.49) at +0.55 eV."]}, "run_times": {"this_property": ["Our DFT code, r²SCAN single point with density of states (6 atoms, 9×9×9 k-mesh, 17×17×17 k-mesh for the density of states, spin-polarised): 73 s on 4 vCPUs (AMD EPYC)."]}}